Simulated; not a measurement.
{"formula": "Au2Ga", "space_group": "Cmc2_1", "property": "Seebeck coefficient against doping and temperature", "of": {"carriers": "electrons"}, "method": {"name": "Boltzmann equation at a constant relaxation time, on HSE06's bands with spin–orbit coupling, as our own script fitted them to its levels and r²SCAN's", "program": "The DFT code and BoltzTraP2 26.3.1", "known_error": "In our tests on five undoped semimetals at 300 K, it had the wrong sign in two, and missed the measured coefficients by 8 to 79 μV/K, while it gave another, Fe₂VAl, a false gap of about 1 eV. In later tests with the DFT code on ScAs and WSi₂, whose bands overlap by over 1 eV, it had the right signs, and missed their small coefficients by up to 7 μV/K. Our only test on a doped crystal whose bands overlap by over 0.1 eV in r²SCAN was Cu₃SbSe₄, which is really a semiconductor, and there it missed measured coefficients by up to 370 μV/K."}, "notes": ["Each mass is that of one parabolic band with as many electrons and the same conductivity or Seebeck coefficient. Those are of the electrons alone, and count the undoped crystal's own among them. The Seebeck mass is null where no such band was found.", "The values without an axis are for grains of all orientations side by side.", "While one sign of carrier conducts, the coefficient depends on how the relaxation time changes with energy, and not on its length. The second set of values has scattering in proportion to the density of states, which in doped crystals missed measurements by more, nearly always falling short, and sometimes had the wrong sign. Among undoped semimetals it had the measured sign in CoSi, NbP, NbAs, TaAs and ScAs, but on r²SCAN's bands not in Fe₂VAl.", "Doping only moves the Fermi level in the static crystal's bands, which is crude at 10²¹ per cm³. Phonon drag and polarons are left out, and whether the crystal can be so doped or so heated isn't calculated.", "The remaining notes are on the crystal's structure and ground state.", "A real form can lie above another if it is made at high pressure or temperature. DFT can also misrank two forms, as r²SCAN puts rutile above anatase, and hcp Co above bcc."], "caution": "Some of these results are doubtful; see the notes after them.", "values": {"seebeck_coefficient_microvolt_per_K": null}, "structure": {"cell": {"a": 3.362, "b": 17.85, "c": 6.875}, "sites": [["Au", "4a", 0, 0.0356, 0], ["Au", "4a", 0, 0.1771, 0.4011], ["Au", "4a", 0, 0.3298, 0.5458], ["Au", "4a", 0, 0.4137, 0.1761], ["Ga", "4a", 0, 0.2098, 0.7709], ["Ga", "4a", 0, 0.4405, 0.8035]], "relaxed_in": "r²SCAN", "starting_structure": "a measured one from the Crystallography Open Database"}, "ground_state": {"method": "r²SCAN", "program": "dft", "energy_above_hull_meV_per_atom": 20, "magnetic_order": "none"}, "notes_on_the_results": {"notes": ["The interpolation misses further points by about 15 meV, which is more than our check allows. So the figures are only a guide, and aren't counted as this crystal's values.", "The bands are r²SCAN's, corrected by a fit to HSE06's own levels at 66 k-points. Near the edges the fit misses a point that is left out of it by about 18 meV, on average.", "The bands have an overlap of 1.64 eV, against an overlap of 1.34 eV in r²SCAN with spin–orbit coupling. A narrow gap or an overlap can change much with the method, and these results with it.", "Within 0.3 eV of their bottom, the conduction bands have minima at a point near k = (0.31, 0, 0) (2 valleys, in one spin–orbit branch), at a point near k = (0.4, 0.99, 0) (2 valleys, in one spin–orbit branch, 0.12 eV higher), at a point near k = (0.41, 1, 0) (2 valleys, in one spin–orbit branch, 0.18 eV higher), at a point near k = (0.26, 0.44, 0) (4 valleys, in one spin–orbit branch, 0.23 eV higher) and further off at other points. Here k is in the reciprocal axes of the conventional cell. Near the valence band's top the fit misses one of HSE06's own levels by 32 meV. Valleys with a barrier of under 15 meV between them count as one. Where the coupling parts the spins, a valley that is named for a point may lie beside it.", "BoltzTraP2 interpolated the bands from 821 k-points that symmetry leaves distinct, and misses further points in and around the overlap by about 15 meV.", "If the real crystal has a gap, even HSE06 may leave it too narrow or closed, since the structure was relaxed without one, which can move the bonds that set it.", "The undoped crystal's own electrons and holes change the coefficient by 10 μV/K or more up to 10²¹ per cm³ at 300 K, up to 10²¹ at 600 K and up to 10²¹ at 900 K, and the second set's often at heavier doping and lower temperature too. Those values, of which some even have their sign reversed, hang on the overlap, and on giving electrons and holes the same relaxation time.", "The undoped values hang on the overlap, and the coefficient above all on the assumption that electrons and holes have the same relaxation time.", "No doping that was calculated gives the coefficient the carriers' own sign, so they have no power factor.", "The remaining notes are on the crystal's structure and ground state.", "Another structure of this formula, one from Alexandria in space group P2_1/m, lies 18 meV per atom below the crystal."]}, "run_times": {"this_property": ["r²SCAN+SOC single point with band energies, 17 runs (12 atoms, 288 k-points): from 44 s (bands at 12 k-points) to 89 s (bands at 66 k-points) on 16 vCPUs (AMD EPYC), summing to 20 min.", "Gaussian-process model of a hybrid's correction to the bands, 5 runs: 2 s each on 4 vCPUs (AMD EPYC), summing to 10 s.", "HSE06+SOC single point with band energies, 9 runs (12 atoms, 36 k-points, bands at 6 k-points, light settings): 2.0 to 4.0 min each on 32 vCPUs, summing to 21 min.", "BoltzTraP2, band interpolation and Boltzmann transport (12 atoms, 26 bands, 821 irreducible k-points): 55 s on 4 vCPUs (AMD EPYC).", "BoltzTraP2, band interpolation and search for valleys (12 atoms, 26 bands, 821 irreducible k-points): 36 s on 4 vCPUs (AMD EPYC).", "Together these used 17 vCPU-hours."]}}